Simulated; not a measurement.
{"formula": "Lu2S3", "space_group": "R-3c", "property": "infrared spectrum", "method": {"name": "r²SCAN, from the harmonic vibrations at Γ and the Born charges", "program": "dft", "known_error": "In our tests of r²SCAN on 200 measured infrared and Raman lines of 41 crystals, half of the frequencies were within 1.6% and nine in ten within 7%, soft ones worst, but no intensity was compared with a measurement."}, "notes": ["By symmetry, the optical modes are 2A1g + 5Eg, seen in Raman spectra alone; 2A2u + 4Eu, seen in infrared spectra alone; and 2A1u + 3A2g, seen in neither.", "Only a few kinds of bond are examined in naming a mode's motion, so it may also stretch others.", "The lines are at their harmonic, transverse frequencies. Stability away from Γ wasn't calculated. Intensities are areas, averaged over directions and for a mole of the formula as it's written. A relative one has the largest as 100, and is null where symmetry forbids the line. Brackets give the direction of the field that is absorbed. Only the main shares of the kinetic energy are given.", "The remaining notes are on the crystal's structure and ground state.", "A real form can lie above another if it is made at high pressure or temperature. DFT can also misrank two forms, as r²SCAN puts rutile above anatase, and hcp Co above bcc.", "The gap in r²SCAN is typically 20 to 30% too narrow, by our tests."], "structure": {"cell": {"a": 6.715, "c": 18.195}, "sites": [["Lu", "12c", 0, 0, 0.1512], ["S", "18e", 0.3045, 0, 0.25]], "relaxed_in": "r²SCAN", "starting_structure": "a calculated one from the Materials Project"}, "values": {"infrared_active_lines": 6, "strongest_line_cm-1": 236, "its_intensity_km_per_mol": 980, "total_intensity_km_per_mol": 2519, "highest_polar_longitudinal_frequency_cm-1": 338, "lines": [{"frequency_cm-1": 71, "symmetry": "A2g", "relative_intensity": null, "raman_active": false, "kinetic_energy": "Lu 90%"}, {"frequency_cm-1": 86, "symmetry": "Eg", "relative_intensity": null, "raman_active": true, "kinetic_energy": "Lu 96%"}, {"frequency_cm-1": 92, "symmetry": "A1g", "relative_intensity": null, "raman_active": true, "kinetic_energy": "Lu 96%"}, {"frequency_cm-1": 94, "symmetry": "Eu (⊥ c)", "relative_intensity": 2, "raman_active": false, "kinetic_energy": "Lu 95%"}, {"frequency_cm-1": 135, "symmetry": "Eg", "relative_intensity": null, "raman_active": true, "kinetic_energy": "Lu 79%, S 21%"}, {"frequency_cm-1": 156, "symmetry": "A2u (∥ c)", "relative_intensity": 32, "raman_active": false, "kinetic_energy": "S 85%, Lu 15%"}, {"frequency_cm-1": 156, "symmetry": "A1u", "relative_intensity": null, "raman_active": false, "kinetic_energy": "Lu 100%"}, {"frequency_cm-1": 157, "symmetry": "Eg", "relative_intensity": null, "raman_active": true, "kinetic_energy": "S 79%, Lu 21%"}, {"frequency_cm-1": 167, "symmetry": "Eu (⊥ c)", "relative_intensity": 63, "raman_active": false, "kinetic_energy": "S 84%, Lu 16%"}, {"frequency_cm-1": 184, "symmetry": "A2g", "relative_intensity": null, "raman_active": false, "kinetic_energy": "S 91%"}, {"frequency_cm-1": 236, "symmetry": "Eu (⊥ c)", "relative_intensity": 100, "raman_active": false, "kinetic_energy": "S 91%", "motion": "stretches Lu–S"}, {"frequency_cm-1": 246, "symmetry": "Eg", "relative_intensity": null, "raman_active": true, "kinetic_energy": "S 99%", "motion": "stretches Lu–S"}, {"frequency_cm-1": 249, "symmetry": "A2u (∥ c)", "relative_intensity": 53, "raman_active": false, "kinetic_energy": "S 94%", "motion": "stretches Lu–S"}, {"frequency_cm-1": 275, "symmetry": "A1g", "relative_intensity": null, "raman_active": true, "kinetic_energy": "S 96%", "motion": "stretches Lu–S"}, {"frequency_cm-1": 283, "symmetry": "Eu (⊥ c)", "relative_intensity": 7, "raman_active": false, "kinetic_energy": "S 98%", "motion": "stretches Lu–S"}, {"frequency_cm-1": 307, "symmetry": "Eg", "relative_intensity": null, "raman_active": true, "kinetic_energy": "S 97%", "motion": "stretches Lu–S"}, {"frequency_cm-1": 314, "symmetry": "A1u", "relative_intensity": null, "raman_active": false, "kinetic_energy": "S 100%", "motion": "stretches Lu–S"}, {"frequency_cm-1": 341, "symmetry": "A2g", "relative_intensity": null, "raman_active": false, "kinetic_energy": "S 100%", "motion": "stretches Lu–S"}]}, "ground_state": {"method": "r²SCAN", "program": "dft", "energy_above_hull_meV_per_atom": 16, "magnetic_order": "none"}, "notes_on_the_results": {"notes": ["The Born charges, as means over directions and each element's atoms, are 3.90 for Lu and −2.60 for S. A line's dipole needn't follow from the mean Born charges, since their principal values run from −3.38 to −1.56 for S.", "The remaining notes are on the crystal's structure and ground state.", "The crystal lies 16 meV per atom above another structure of this formula, one built by analogy with a form of Sc₂S₃, in space group Fddd."]}, "run_times": {"this_property": ["r²SCAN DFPT Γ-point phonons, permittivity and Born charges with their ground state (10 atoms, 50 k-points, further k-points of its own for the field's response): 30 s on 16 vCPUs (AMD EPYC)."]}}